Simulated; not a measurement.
{"film": "amorphous In–Ga–Zn oxide (In:Ga:Zn = 2:1:2)", "defect": "one added H", "method": "Plane-wave PAW DFT in VASP 6.6.1, with the potentials In_d, Ga_d_GW, Zn, O and H, at 450 eV, in a periodic amorphous cell of about 72 metal atoms, made self-consistent at the one k-point (¼, ¼, ¼). Each run begins with a rough one in PBEsol, which in a charged cell gives a BRMIX warning, as it starts from neutral atoms. Every run is a single point at a structure that r²SCAN relaxed in our DFT code, in a cell that a learned potential had quenched. A defect's structure is a minimum from a search about one site. It needn't be the lowest there, nor its charge the stable one. The cell has one defect for about 100 O, and a uniform background cancels any charge. Its O are matched to the perfect film's by the least movement, which also names any vacant site, and a distance from the defect is from the nearest of that site and its H. r²SCAN and LAK are meta-GGAs, and HSE06 is a screened hybrid. A hyperfine coupling, as ESR or ENDOR sees it, is between the cell's one unpaired electron and a nucleus, with the atoms at rest, scalar relativity and no spin–orbit coupling. It has an isotropic (Fermi contact) part and a dipolar one, and its principal values include both. The core's polarisation is included for O, and left out for the metals. The nuclear g-factors are 5.586 for ¹H, −0.758 for ¹⁷O, 1.231 for ¹¹⁵In, 1.344 for ⁶⁹Ga and 0.350 for ⁶⁷Zn, from PySCF's table. An atom's spin is that within its own sphere, so the atoms' spins add up to less than one, and H's small sphere holds only about 37% of a neutral H atom's. The spread is the share of the atoms over which the spin lies, by the participation ratio of their spins' sizes. The pattern's standard deviation is that in field of all the ESR lines together, resolved splittings included, from the couplings of all the cell's In, Ga and H, taken as those isotopes, over all directions, at a g of 2 and in a much greater field. It isn't one line's width, and where one nucleus gives most of it, ESR may see separate lines. In, Ga and Zn count as bonded to O within 2.65, 2.35 and 2.5 Å, and to H within 2.45, 2.2 and 2.25, and H to O within 1.3.", "film's_making": "The film is modelled by 7 cubic, periodic and stoichiometric cells of 161 atoms, with no surface and no hydrogen of their own. A learned potential cooled each from a melt, at 10 K/ps from 1,900 to 700 K, at no pressure. 1 more of this film's cells was dropped for beginning to crystallise. r²SCAN relaxed the cells to zero pressure, though a cube keeps a shear stress of about 1 GPa, and aged them: it put a vacancy (neutral, and +2) or a proton at each O, or a hydride beside each metal atom, relaxed, undid that and relaxed again, and kept any form that was over 0.04 eV lower with no O–O or metal–metal bond. A wider search can still find lower ones. A sputtered or ALD film isn't made so, and its structure may differ.", "known_errors": "Such a form is almost never the stable one, and many sites have none. Of about 2,100, 99% lay over the mean of the two neighbouring charges in HSE06, and a neutral H atom by 1.7 to 3.2 eV. In eight small radicals in r²SCAN, each element's largest principal values were on average within 3% of those of PySCF with all electrons. In another, whose spin lies in a p orbital of O, r²SCAN's isotropic part there was 50% too large, and HSE06's 4%. At a Zn with spin in its d shell, the core's term that is left out can exceed the isotropic coupling. In six defects' cells in r²SCAN, four k-points moved the largest isotropic coupling by at most 3%, though in three the gap closed, so a larger cell, which wasn't tried, might not hold the electron so. LAK's and HSE06's values are at r²SCAN's structure, and would differ at their own. No second code has repeated a film.", "lab_check": "Against the largest principal values at ten nuclei, of interstitial Zn in ZnSe, H in CaF₂, muonium in MgO and the radicals ZnH, GaO and InO, HSE06's median miss was 5%, with eight within 30%, which passes our bars of 15% and three quarters. r²SCAN's was 5%, and LAK's 6%. But the only Ga and In among them, in GaO and InO, were 46 and 68% too small in HSE06, 30 and 44% in r²SCAN, and 10 and 12% in LAK. We found no measured coupling of a vacancy, or in a film.", "series": "Hyperfine couplings: added H atoms in amorphous In–Ga–Zn oxide (In:Ga:Zn = 2:1:2)", "cell": {"name": "cell 6, site 78", "atoms_with_no_defect": "In28 Ga14 Zn28 O91", "side_Å": 12.82, "film's_density_g/cm³": 6.03}, "charge": "0", "hydrogen_is": "H on metal", "atoms_within_4_Å_of_the_defect_or_described_below,_by_their_numbers_in_this_cell,_xyz_in_Å": "H 161: 0.00 0.00 0.00; Zn 49: 1.36 0.80 0.52; O 78: 0.13 1.63 2.09; O 143: 1.75 1.47 -1.39; O 75: -0.03 -2.73 0.30; O 158: 2.46 -0.74 1.05; O 115: -2.13 0.39 -1.88; Ga 31: 1.59 -2.39 1.03; Zn 42: 0.26 -2.96 -1.58; In 15: 1.67 0.17 -2.96; O 98: 1.08 -1.74 -2.82; In 18: -2.65 -1.59 -1.68; O 100: 2.63 2.29 0.92; Zn 47: 0.90 3.26 1.34; O 149: -3.70 -1.44 0.01; In 3: 3.50 2.66 -0.94; In 5: 0.69 1.04 4.08; Zn 68: -1.59 2.65 2.67", "about_this_form": ["This form is a minimum in r²SCAN, but not in HSE06. Relaxing it in HSE06 in our DFT code led to another structure, with a move of 2.1 Å and a formation energy about 2.6 eV lower, whose highest electron lies in the conduction band. All values here, HSE06's included, are at r²SCAN's structure."], "electrons": "one fewer than O²⁻, OH⁻, H⁻ and H₂ need, as with a neutral H atom or a hole on O", "spin's_spread": {"r²SCAN": 0.036, "LAK": 0.037, "HSE06": 0.029}, "atom_with_the_most_spin_in_its_sphere": {"r²SCAN": "H 161", "LAK": "H 161", "HSE06": "H 161"}, "nuclei,_which_are_any_H_and_the_atoms_with_the_most_spin_or_contact_density": [{"nucleus": "¹H of atom 161", "neighbours_(and_how_many_O_each_metal_has)": "Zn at 1.66 Å (4 O); nearest O at 2.66 and 2.68 Å", "spin_in_s,_p_and_d": {"r²SCAN": "0.243 0.001 0.000", "LAK": "0.242 0.001 0.000", "HSE06": "0.277 0.000 0.000"}, "isotropic_coupling_MHz": {"r²SCAN": 931, "LAK": 919, "HSE06": 1045}, "principal_values_MHz": {"r²SCAN": [930, 931, 933], "LAK": [917, 918, 920], "HSE06": [1044, 1045, 1047]}}, {"nucleus": "⁶⁷Zn of atom 49", "neighbours": "O at 1.97, 2.00, 2.06 and 2.16 Å; H at 1.66 Å; nearest metal Zn at 2.63 Å", "from_the_defect_Å": 1.66, "in_the_perfect_film": "O at 1.91, 2.00, 2.03 and 2.08 Å; nearest metal Zn at 2.60 Å", "moved_from_there_Å": 0.11, "spin_in_s,_p_and_d": {"r²SCAN": "-0.001 0.021 0.088", "LAK": "-0.001 0.019 0.093", "HSE06": "0.003 0.028 0.077"}, "isotropic_coupling_MHz": {"r²SCAN": -9.9, "LAK": -11.9, "HSE06": 3.7}, "principal_values_MHz": {"r²SCAN": [19.4, -22.7, -26.3], "LAK": [18.4, -25.2, -28.9], "HSE06": [-9.9, -12.6, 33.6]}}, {"nucleus": "¹⁷O of atom 78", "neighbours_(and_how_many_O_each_metal_has)": "Zn at 1.95 Å (4 O), Zn at 2.09 Å (4 O), In at 2.15 Å (5 O), Zn at 2.16 Å (4 O)", "from_the_defect_Å": 2.66, "in_the_perfect_film": "Zn at 1.96 Å (4 O), Zn at 2.08 Å (4 O), Zn at 2.11 Å (4 O), In at 2.16 Å (5 O)", "moved_from_there_Å": 0.03, "spin_in_s,_p_and_d": {"r²SCAN": "0.005 0.099 0.000", "LAK": "0.006 0.104 0.000", "HSE06": "0.006 0.091 0.000"}, "isotropic_coupling_MHz": {"r²SCAN": -44.6, "LAK": -49.9, "HSE06": -41.2}, "principal_values_MHz": {"r²SCAN": [-25.7, -26.2, -81.9], "LAK": [-31.5, -32.0, -86.1], "HSE06": [-23.7, -24.2, -75.7]}}, {"nucleus": "¹⁷O of atom 143", "neighbours_(and_how_many_O_each_metal_has)": "In at 2.05 Å (4 O), Zn at 2.06 Å (4 O), In at 2.16 Å (5 O), In at 2.38 Å (6 O)", "from_the_defect_Å": 2.68, "in_the_perfect_film": "Zn at 2.03 Å (4 O), In at 2.05 Å (4 O), In at 2.20 Å (5 O), In at 2.41 Å (6 O)", "moved_from_there_Å": 0.1, "spin_in_s,_p_and_d": {"r²SCAN": "0.004 0.075 0.000", "LAK": "0.004 0.077 0.000", "HSE06": "0.004 0.072 0.000"}, "isotropic_coupling_MHz": {"r²SCAN": -33.9, "LAK": -37.8, "HSE06": -32.5}, "principal_values_MHz": {"r²SCAN": [-19.6, -19.7, -62.5], "LAK": [-24.2, -24.3, -65.0], "HSE06": [-18.7, -18.7, -60.1]}}, {"nucleus": "⁶⁷Zn of atom 68", "neighbours": "O at 1.97, 1.98, 1.99 and 2.09 Å; nearest metal Zn at 2.89 Å", "from_the_defect_Å": 4.09, "in_the_perfect_film": "O at 1.98, 1.98, 1.99 and 2.11 Å; nearest metal Zn at 2.89 Å", "moved_from_there_Å": 0.03, "spin_in_s,_p_and_d": {"r²SCAN": "-0.001 0.000 0.005", "LAK": "-0.001 0.000 0.004", "HSE06": "0.000 0.000 0.002"}, "isotropic_coupling_MHz": {"r²SCAN": -2.6, "LAK": -2.7, "HSE06": -2.1}, "principal_values_MHz": {"r²SCAN": [-1.5, -2.6, -3.7], "LAK": [-1.6, -2.7, -3.8], "HSE06": [-1.4, -2.3, -2.7]}}, {"nucleus": "¹¹⁵In of atom 15", "neighbours": "O at 2.00, 2.05, 2.08 and 2.10 Å; nearest metal Ga at 3.39 Å", "from_the_defect_Å": 3.41, "in_the_perfect_film": "O at 2.00, 2.05, 2.09 and 2.10 Å; nearest metal In at 3.40 Å", "moved_from_there_Å": 0.03, "spin_in_s,_p_and_d": {"r²SCAN": "-0.001 -0.001 0.000", "LAK": "-0.001 -0.001 0.000", "HSE06": "-0.001 -0.001 0.000"}, "isotropic_coupling_MHz": {"r²SCAN": -25.3, "LAK": -29.4, "HSE06": -21.6}, "principal_values_MHz": {"r²SCAN": [-24.4, -25.3, -26.2], "LAK": [-28.4, -29.3, -30.7], "HSE06": [-20.9, -21.5, -22.3]}}, {"nucleus": "¹¹⁵In of atom 3", "neighbours": "O at 2.04, 2.08, 2.13, 2.16 and 2.18 Å; nearest metal Zn at 3.01 Å", "from_the_defect_Å": 4.5, "in_the_perfect_film": "O at 2.04, 2.06, 2.14, 2.18 and 2.20 Å; nearest metal Zn at 3.02 Å", "moved_from_there_Å": 0.02, "spin_in_s,_p_and_d": {"r²SCAN": "-0.001 0.000 0.001", "LAK": "-0.001 0.000 0.001", "HSE06": "-0.001 0.000 0.001"}, "isotropic_coupling_MHz": {"r²SCAN": -35.5, "LAK": -34.0, "HSE06": -30.7}, "principal_values_MHz": {"r²SCAN": [-32.4, -36.7, -37.5], "LAK": [-30.9, -35.1, -36.0], "HSE06": [-27.8, -31.9, -32.5]}}, {"nucleus": "¹¹⁵In of atom 5", "neighbours": "O at 2.14, 2.15, 2.17, 2.24 and 2.27 Å; nearest metal Zn at 3.13 Å", "from_the_defect_Å": 4.27, "in_the_perfect_film": "O at 2.15, 2.16, 2.16, 2.24 and 2.27 Å; nearest metal Zn at 3.11 Å", "moved_from_there_Å": 0.05, "spin_in_s,_p_and_d": {"r²SCAN": "-0.001 0.000 0.001", "LAK": "-0.001 0.000 0.001", "HSE06": "-0.001 0.000 0.001"}, "isotropic_coupling_MHz": {"r²SCAN": -16.8, "LAK": -20.4, "HSE06": -17.9}, "principal_values_MHz": {"r²SCAN": [-14.0, -17.9, -18.5], "LAK": [-17.6, -21.4, -22.1], "HSE06": [-15.4, -19.0, -19.5]}}], "ESR_pattern's_standard_deviation_mT": {"whole": {"r²SCAN": 17.5, "LAK": 17.4, "HSE06": 19.2}, "without_the_nucleus_that_adds_most": {"r²SCAN": 5.4, "LAK": 5.9, "HSE06": 4.6}}, "run_times": ["r²SCAN single point with spin, and hyperfine couplings, in VASP (162 atoms): 2,345 s on 16 vCPUs (AMD EPYC).", "LAK single point with spin, and hyperfine couplings, in VASP (162 atoms): 2,099 s on 16 vCPUs (AMD EPYC).", "HSE06 single point with spin, and hyperfine couplings, in VASP (162 atoms): 4,204 s on 32 vCPUs (AMD EPYC)."]}